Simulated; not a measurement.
{"formula": "Ba3Al2Si3", "space_group": "Cmcm", "property": "band gap", "method": {"name": "HSE06, without phonons or spin–orbit coupling", "program": "dft", "known_error": "In our tests HSE06 closed several narrow gaps, of up to 0.3 eV, and an optical one of 0.75 eV. A zero can also be false where the real crystal has a lower symmetry."}, "values": {"band_gap_eV": 0.0}, "structure": {"cell": {"a": 4.589, "b": 12.981, "c": 15.193}, "sites": [["Ba", "4c", 0, 0.1423, 0.25], ["Ba", "8f", 0, 0.4276, 0.1034], ["Al", "8f", 0, 0.2666, 0.5959], ["Si", "4c", 0, 0.8279, 0.25], ["Si", "8f", 0, 0.1592, 0.0442]], "relaxed_in": "r²SCAN", "starting_structure": "a calculated one from the Alexandria database"}, "ground_state": {"method": "r²SCAN", "program": "dft", "energy_above_hull_meV_per_atom": 54, "band_gap_eV": 0.0, "magnetic_order": "none"}, "notes_on_the_results": {"notes": ["The valence and conduction bands overlap, by at least 0.34 eV."]}, "run_times": {"this_property": ["HSE06 single point with band energies (16 atoms, 54 k-points, bands at 10 k-points): 25 s on 32 vCPUs (AMD EPYC)."]}}